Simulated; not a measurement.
{"material": "A free film of cubic (fluorite, Fm-3m) CeO2 with (111) faces, 5 layers of cations thick, with its lattice free, bare", "series": ["A free film of cubic (fluorite, Fm-3m) CeO2 with (111) faces, 5 layers of cations thick, bare. What changes is the strain."], "method": "Plane-wave PAW DFT in VASP 6.6.1, with static nuclei and a 600 eV cutoff, on a neutral periodic film of Ce20O40 with 14 Å of vacuum and a dipole correction. It was cut from the crystal's r²SCAN+rVV10 structure (indexed on a cell of 5.427, 5.427 and 5.427 Å at 90.0°, 90.0° and 90.0°), with a face of 7.675 × 7.675 Å at 60.0°. Energies are on a 1×2 k-mesh that is shifted off Γ. Levels are on a 2×2 one with Γ, which can miss a band's edge, and so are HSE06's energies, as differences from r²SCAN+rVV10's. One-shot HSE06 is HSE06's energy and levels on r²SCAN+rVV10's orbitals, without self-consistency. There is no vibrational energy, substrate or electrode. It began as the film that was found at that lattice with the help of the learned potential PET-MAD, whose search is in its own record, and r²SCAN+rVV10 then relaxed its atoms and its face's cell, with steps from PET-MAD. Areas are those before that, and its bonds are compared with the crystal's with that strain undone. Every atom was free, with no symmetry. The other functionals' values are single points on that structure and on its crystal's. By our own marks, a film keeps its phase if at most a twentieth of its middle layers' bonds break, as few are new, and as vectors they lie within 0.35 Å of the crystal's on average. A bond that moves by over 1.2 Å counts as broken.", "known_errors": ["r²SCAN+rVV10's bare surface energies, as means over Wulff shapes, against 17 measured on oxides, nearly all by calorimetry on powders: 28% off on average (our mark is 25%), and 7 are too large in size; the changes between them are 79% off (mark 50%), and 37 of 49 go the right way. This missed our marks. The measurements disagree too: monoclinic ZrO2 has 3.45 J/m² by its heat of solution (Radha et al., 2009), and 1.93 by that of adsorbing water (Drazin and Castro, 2015).", "r²SCAN+rVV10's shifts of the outer atoms, against 18 from diffraction on TiO2, Al2O3, MgO and ZnO: 64% off on average (our mark is 40%), and 12 are too large in size; 16 of 18 have the right sign. This missed our marks.", "The crystals' ionisation energies in HSE06, one-shot or self-consistent, against 9 from photoemission on oxides and GaN: 7% off on average (our mark is 10%), and 3 are too large in size; the changes between them are 71% off (mark 50%), and 24 of 27 go the right way. This missed our marks.", "A search with twice the effort, from another seed, found a lower form, by over 0.02 J/m², in 0 of 40 bare films that keep their phase. The largest gain was 0.00 J/m², or 0% of their mean surface energy.", "The records give the forms so found, but a film with no such start may have missed as much.", "In PBEsol, Quantum ESPRESSO's energies for each area differ from VASP's by 1.1% on average, in 82 of our bare films.", "On average over the 20 of our bare CeO2 films that had both, one-shot HSE06 differs from self-consistent HSE06 by 1.1% in the energy for each area, -0.05 eV (-0.7%) in the ionisation energy and +1.02 eV (+32.1%) in the gap."], "thickness_at_the_crystal's_density_nm": 1.57, "r²SCAN+rVV10_phase": "Of the 64 bonds that its middle has as cut, it has broken 0, and it has made 0 new. As vectors they lie 0.03 Å from the crystal's. The coordination there is 8.0. So it keeps its phase.", "energies": {"about": "The film's energy over that of its crystal, for the area of its two faces, so it's their mean.", "surface_energy_J_per_m2": {"r²SCAN+rVV10": 0.995, "r²SCAN": 0.8, "PBEsol": 0.738, "LDA": 0.886, "one-shot HSE06": 0.689, "spread_as_percent_of_the_main_value": 31}, "the_compound's_usual_phase": "cubic (fluorite, Fm-3m)", "the_film's_energy_over_that_phase's_crystal_meV_per_cation": {"r²SCAN+rVV10": 316.8, "r²SCAN": 254.7, "PBEsol": 235.0, "LDA": 282.2, "one-shot HSE06": 219.2}}, "r²SCAN+rVV10_stress": {"principal_strains_percent": [-1.61, -1.62], "energy_gained_by_freeing_the_lattice_meV_per_cation": 19.3}, "levels_eV": {"the_top's_vacuum_over_the_bottom's": {"r²SCAN+rVV10": 0.01, "r²SCAN": 0.01, "PBEsol": 0.01, "LDA": 0.01}, "about_the_edges": "Against the vacuum beside each face. The film's own edges are its last filled and first empty levels, wherever in the film they lie. The crystal's edges are those of the bulk, placed by the mean potential at the middle layers' cations, so they leave out surface states and confinement.", "the_film's_own_edges": {"r²SCAN+rVV10": {"top": {"ionisation_energy": 6.78, "electron_affinity": 4.57}, "bottom": {"ionisation_energy": 6.77, "electron_affinity": 4.56}, "gap": 2.21}, "one-shot HSE06": {"top": {"ionisation_energy": 7.33, "electron_affinity": 2.82}, "bottom": {"ionisation_energy": 7.32, "electron_affinity": 2.82}, "gap": 4.5}}, "the_crystal's_edges": {"r²SCAN+rVV10": {"top": {"ionisation_energy": 6.74, "electron_affinity": 4.56}, "bottom": {"ionisation_energy": 6.73, "electron_affinity": 4.56}, "gap": 2.18}, "one-shot HSE06": {"top": {"ionisation_energy": 7.28, "electron_affinity": 2.83}, "bottom": {"ionisation_energy": 7.27, "electron_affinity": 2.83}, "gap": 4.44}}}, "r²SCAN+rVV10_structure": {"about": "Coordinations are Hoppe's effective ones, with their weighted bond lengths. An anion's charge is Bader's, with its hydrogens'. A face's anions are those down to 1.2 Å under its outer layer of cations.", "space_group_within_0.05_A": "P-3m1", "its_cut_leaves_two_like_faces": true, "the_crystal": {"coordination": 8.0, "bond_A": 2.35, "bader_charge_e": 2.39, "anions": ["8 O on 4 cations at 2.35 Å, -1.19 e"]}, "layers_of_cations_from_the_top": {"coordination": [7.0, 8.0, 8.0, 8.0, 7.0], "bond_A": [2.327, 2.336, 2.338, 2.336, 2.328], "bader_charge_e": [2.37, 2.38, 2.38, 2.38, 2.37]}, "spacings_between_them_A": [3.172, 3.193, 3.193, 3.172], "their_changes_from_the_crystal's_percent": [1.2, 1.9, 1.9, 1.2], "each_face's_anions_and_any_foreign_ones_inside": {"top": ["4 O on 3 cations at 2.32 Å, -1.19 e", "4 O on 4 cations at 2.33 Å, -1.18 e"], "bottom": ["4 O on 3 cations at 2.32 Å, -1.19 e", "4 O on 4 cations at 2.33 Å, -1.18 e"]}, "cell_A": [[7.55, 0.0, 0.0], [3.775, 6.539, 0.0], [0.0, 0.0, 28.3]], "fractional_positions": {"O": "0.0001 0.0002 0.7530; 0.5001 0.5002 0.7530; 0.5001 0.0002 0.7530; 0.0001 0.5002 0.7530; 0.6667 0.6669 0.6963; 0.1667 0.1669 0.6963; 0.1667 0.6669 0.6963; 0.6667 0.1669 0.6963; 0.8334 0.8336 0.6416; 0.3334 0.3336 0.6416; 0.8334 0.3336 0.6416; 0.3334 0.8336 0.6416; 0.0000 0.0002 0.5844; 0.5000 0.5002 0.5844; 0.5000 0.0002 0.5844; 0.0000 0.5002 0.5844; 0.1667 0.1669 0.5284; 0.6667 0.6669 0.5284; 0.1667 0.6669 0.5284; 0.6667 0.1669 0.5284; 0.8333 0.3336 0.4716; 0.3333 0.3336 0.4716; 0.8333 0.8336 0.4716; 0.3333 0.8336 0.4716; 0.5000 0.5003 0.4156; 0.0000 0.0003 0.4156; 0.5000 0.0003 0.4156; 0.0000 0.5003 0.4156; 0.6666 0.1670 0.3584; 0.6666 0.6670 0.3584; 0.1666 0.1670 0.3584; 0.1666 0.6670 0.3584; 0.3333 0.3337 0.3037; 0.3333 0.8337 0.3037; 0.8333 0.8337 0.3037; 0.8333 0.3337 0.3037; 0.9999 0.0004 0.2470; 0.4999 0.5004 0.2470; 0.9999 0.5004 0.2470; 0.4999 0.0004 0.2470", "Ce": "0.3334 0.8336 0.7249; 0.3334 0.3336 0.7249; 0.8334 0.3336 0.7249; 0.8334 0.8336 0.7249; 0.6667 0.6669 0.6128; 0.6667 0.1669 0.6128; 0.1667 0.6669 0.6128; 0.1667 0.1669 0.6128; 0.0000 0.0002 0.5000; 0.0000 0.5002 0.5000; 0.5000 0.0002 0.5000; 0.5000 0.5002 0.5000; 0.3333 0.3336 0.3872; 0.3333 0.8336 0.3872; 0.8333 0.3336 0.3872; 0.8333 0.8336 0.3872; 0.6666 0.6670 0.2751; 0.6666 0.1670 0.2751; 0.1666 0.6670 0.2751; 0.1666 0.1670 0.2751"}}, "run_times": ["a crystal's r²SCAN+rVV10 relaxation in VASP, with steps from PET-MAD (12 atoms): 352 s on 16 vCPUs (AMD EPYC).", "a search of the faces with the learned potential PET-MAD, 2 runs (60 atoms): 250 to 457 s each on 16 vCPUs (Intel Xeon).", "a film's r²SCAN+rVV10 relaxation in VASP, with steps from PET-MAD, 2 runs (60 atoms): 969 to 2,901 s each on 16 vCPUs (AMD EPYC, Intel Xeon).", "relaxations with the learned potential PET-MAD, 2 runs (60 atoms): 48 to 51 s each on 8 vCPUs (AMD EPYC, Intel Xeon).", "a film's single points in VASP, in r²SCAN+rVV10, r²SCAN, PBEsol and the LDA, with Bader's charges by critic2 (60 atoms): 1,960 s on 16 vCPUs (AMD EPYC).", "a film's one-shot HSE06 single point in VASP, after one in r²SCAN+rVV10 (60 atoms): 1,729 s on 16 vCPUs (Intel Xeon).", "a crystal's single points in VASP, in r²SCAN+rVV10, r²SCAN, PBEsol and the LDA, with Bader's charges by critic2 (12 atoms): 293 s on 8 vCPUs (AMD EPYC).", "a crystal's one-shot HSE06 single point in VASP, after one in r²SCAN+rVV10, 2 runs (12 atoms): 158 to 284 s each on 8 vCPUs (AMD EPYC).", "a crystal's single points in VASP, in r²SCAN+rVV10, r²SCAN, PBEsol and the LDA, with Bader's charges by critic2 (12 atoms): 230 s on 16 vCPUs (AMD EPYC)."]}